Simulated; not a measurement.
{"series": "Al(acac)I* → AlI* + acac* (acac is acetylacetonate, C5H7O2), on the clean faces of conductors", "what_changes": "the face", "about": "These values are gathered from the members' own records, and the series may have further members that aren't given here. A pair of members is compared in the methods that have both. The methods disagree on it if two put it in opposite orders, each by more than any stated margin, and it's otherwise too close to tell if one is within that margin. Signs are counted likewise. A percentage is null where the mean size is within the margin. Agreement between methods doesn't show that they're right.", "quantities": [{"quantity": "the reaction's energy, in eV", "methods_and_checks": ["Plane-wave PAW DFT. rev-vdW-DF2 made the structures and vibrations, from starts that learned potentials proposed, and r²SCAN+rVV10, optB88-vdW and RPBE are single points on those structures. optB88-vdW is close kin to rev-vdW-DF2, so their agreement shows little, and RPBE has no dispersion, so it binds large fragments too weakly. A star marks what is adsorbed. Each fragment is alone in its cell on a clean face, where a film that grows is crowded and rough. Energies are electronic, with no zero-point energy unless they say so. Against 9 binding energies of H, O and small molecules on Ru, Rh and Ir, derived from measurements, the mean absolute error was 0.33 eV (29% of the mean size) in rev-vdW-DF2, 0.49 (43%) in r²SCAN+rVV10, 0.33 (29%) in optB88-vdW and 0.29 (25%) in RPBE. In rev-vdW-DF2, all of them were too strong. RPBE's error is mostly that of NH₃ and two alkanes, which it binds too weakly or not at all. In rev-vdW-DF2, 7 differences between them of over 0.2 eV (0.61 on average) were 25% off, and 100% had the right sign. So rev-vdW-DF2 missed our pass mark (0.2 eV and 25%, with differences under 50% off and 85% right in sign). Trends between faces are barely tested. No measured case had a halogen, a precursor or a large ligand, or was on Mo or a compound. In all 26 whole reactions that were checked against tabulated enthalpies (of metal halides, carbonyls and RuO₄), all four methods put the way from the gaseous precursor to the film too far uphill, by a mean 1.6 to 1.9 eV a molecule (47% to 57% of the mean size). Their spread doesn't show this error, and how it's shared among the steps is unknown."], "members": [{"member": "Al₃Sc(111)", "rev-vdW-DF2": 0.3, "r²SCAN+rVV10": 0.26, "optB88-vdW": 0.37, "RPBE": -0.24}, {"member": "CoAl(110)", "note": "Al(acac)I* has a pose 0.30 eV lower in rev-vdW-DF2 that counts as broken, though its Al–I distance is only 3.44 Å, so its energy depends on where a bond is taken to end.", "rev-vdW-DF2": 0.62, "r²SCAN+rVV10": 0.49, "optB88-vdW": 0.82, "RPBE": 1.27}, {"member": "IrAl(110)", "rev-vdW-DF2": 0.9, "r²SCAN+rVV10": 0.94, "optB88-vdW": 0.99, "RPBE": 0.67}, {"member": "NiAl(100)", "rev-vdW-DF2": 0.03, "r²SCAN+rVV10": 0.22, "optB88-vdW": 0.06, "RPBE": -0.28}, {"member": "NiAl(110)", "rev-vdW-DF2": 1.07, "r²SCAN+rVV10": 1.1, "optB88-vdW": 1.07, "RPBE": 0.94}, {"member": "Ni₂Al₃(10-11)", "rev-vdW-DF2": 0.17, "r²SCAN+rVV10": 0.23, "optB88-vdW": 0.26, "RPBE": -0.25}, {"member": "RhAl(110)", "note": "Al(acac)I* has a pose 0.22 eV lower in rev-vdW-DF2 that counts as broken, though its Al–I distance is only 3.52 Å, so its energy depends on where a bond is taken to end.", "rev-vdW-DF2": 1.09, "r²SCAN+rVV10": 1.14, "optB88-vdW": 1.22, "RPBE": 1.57}, {"member": "η₂-CuAl(001)", "rev-vdW-DF2": 1.01, "r²SCAN+rVV10": 1.21, "optB88-vdW": 1.05, "RPBE": 0.63}, {"member": "θ-CuAl₂(001)", "note": "Al(acac)I* moves an atom of the slab by 0.79 Å, so it doesn't simply lie on the face as that was cut. acac* moves an atom of the slab by 0.8 Å, so it doesn't simply lie on the face as that was cut.", "rev-vdW-DF2": 0.42, "r²SCAN+rVV10": 0.54, "optB88-vdW": 0.51, "RPBE": 0.4}, {"member": "θ-CuAl₂(101)", "rev-vdW-DF2": 0.69, "r²SCAN+rVV10": 0.71, "optB88-vdW": 0.82, "RPBE": 0.06}], "agreement": {"margin": 0.05, "all methods but RPBE": {"on_each_member's_sign": {"agree": 9, "disagree": 0, "too_close_to_tell": 1}, "on_each_pair's_order": {"agree": 37, "disagree": 2, "too_close_to_tell": 6}}, "all methods": {"on_each_member's_sign": {"agree": 7, "disagree": 3}, "on_each_pair's_order": {"agree": 32, "disagree": 7, "too_close_to_tell": 6}}, "r²SCAN+rVV10 against rev-vdW-DF2": {"on_each_member's_sign": {"agree": 9, "disagree": 0, "too_close_to_tell": 1}, "on_each_pair's_order": {"agree": 38, "disagree": 2, "too_close_to_tell": 5}, "mean_difference": 0.054, "mean_absolute_difference_as_percent_of_the_mean_size": 14.0, "mean_absolute_difference_in_changes_between_members_as_percent_of_their_mean_size": 24.8}, "optB88-vdW against rev-vdW-DF2": {"on_each_member's_sign": {"agree": 9, "disagree": 0, "too_close_to_tell": 1}, "on_each_pair's_order": {"agree": 42, "disagree": 0, "too_close_to_tell": 3}, "mean_difference": 0.087, "mean_absolute_difference_as_percent_of_the_mean_size": 13.8, "mean_absolute_difference_in_changes_between_members_as_percent_of_their_mean_size": 14.4}, "RPBE against rev-vdW-DF2": {"on_each_member's_sign": {"agree": 7, "disagree": 2, "too_close_to_tell": 1}, "on_each_pair's_order": {"agree": 35, "disagree": 5, "too_close_to_tell": 5}, "mean_difference": -0.153, "mean_absolute_difference_as_percent_of_the_mean_size": 60.2, "mean_absolute_difference_in_changes_between_members_as_percent_of_their_mean_size": 102.8}}}, {"quantity": "the barrier, as the rise from the reactants to the highest of them, the top and the products, in eV", "methods_and_checks": ["Plane-wave PAW DFT. rev-vdW-DF2 made the structures and vibrations, from starts that learned potentials proposed, and r²SCAN+rVV10, optB88-vdW and RPBE are single points on those structures. optB88-vdW is close kin to rev-vdW-DF2, so their agreement shows little, and RPBE has no dispersion, so it binds large fragments too weakly. A star marks what is adsorbed. Each fragment is alone in its cell on a clean face, where a film that grows is crowded and rough. Energies are electronic, with no zero-point energy unless they say so. Against 15 barriers of small molecules on Ru, Rh, Ir and NiAl, derived from measurements (three are those of functionals that match molecular beams, one of them RPBE), the mean absolute error was 0.41 eV (46% of the mean size) in rev-vdW-DF2, 0.50 (55%) in r²SCAN+rVV10, 0.35 (39%) in optB88-vdW and 0.16 (18%) in RPBE. On average rev-vdW-DF2 put the 7 from the gas 0.56 eV (77%) too low, the 5 splittings on the surface 0.29 eV (31%) too low and the 3 recombinations 0.28 eV (22%) too high. In rev-vdW-DF2, 29 differences between them of over 0.2 eV (0.87 on average) were 58% off, and 86% had the right sign. So rev-vdW-DF2 missed our pass mark (0.2 eV and 25%, with differences under 50% off and 85% right in sign). RPBE met it. Trends between faces are barely tested. No measured case had a halogen, a precursor or a large ligand, or was on Mo or a silicide. In all 26 whole reactions that were checked against tabulated enthalpies (of metal halides, carbonyls and RuO₄), all four methods put the way from the gaseous precursor to the film too far uphill, by a mean 1.6 to 1.9 eV a molecule (47% to 57% of the mean size). Their spread doesn't show this error, and how it's shared among the steps is unknown."], "members": [{"member": "Al₃Sc(111)", "r²SCAN+rVV10": 1.22, "optB88-vdW": 0.97, "RPBE": 0.92}, {"member": "CoAl(110)", "note": "Al(acac)I* has a pose 0.30 eV lower in rev-vdW-DF2 that counts as broken, though its Al–I distance is only 3.44 Å, so its energy depends on where a bond is taken to end. On a rigid slab the saddle has no imaginary mode, so its lowest one is left out of the rates.", "rev-vdW-DF2": 0.9, "r²SCAN+rVV10": 0.95, "optB88-vdW": 1.06, "RPBE": 1.73}, {"member": "IrAl(110)", "rev-vdW-DF2": 1.41, "r²SCAN+rVV10": 1.57, "optB88-vdW": 1.44, "RPBE": 1.31}, {"member": "NiAl(100)", "rev-vdW-DF2": 0.89, "r²SCAN+rVV10": 1.13, "optB88-vdW": 0.98, "RPBE": 0.67}, {"member": "NiAl(110)", "rev-vdW-DF2": 1.07, "r²SCAN+rVV10": 1.22, "optB88-vdW": 1.07, "RPBE": 1.25}, {"member": "Ni₂Al₃(10-11)", "rev-vdW-DF2": 1.02, "r²SCAN+rVV10": 1.21, "optB88-vdW": 1.09, "RPBE": 0.86}, {"member": "RhAl(110)", "note": "Al(acac)I* has a pose 0.22 eV lower in rev-vdW-DF2 that counts as broken, though its Al–I distance is only 3.52 Å, so its energy depends on where a bond is taken to end.", "r²SCAN+rVV10": 1.93, "optB88-vdW": 1.63, "RPBE": 1.81}, {"member": "η₂-CuAl(001)", "rev-vdW-DF2": 1.64, "r²SCAN+rVV10": 1.83, "optB88-vdW": 1.64, "RPBE": 1.15}, {"member": "θ-CuAl₂(001)", "note": "Al(acac)I* moves an atom of the slab by 0.79 Å, so it doesn't simply lie on the face as that was cut. acac* moves an atom of the slab by 0.8 Å, so it doesn't simply lie on the face as that was cut. The top moves an atom of the slab by 0.97 Å, so it doesn't simply lie on the face as that was cut.", "rev-vdW-DF2": 1.05, "r²SCAN+rVV10": 1.24, "optB88-vdW": 1.08, "RPBE": 1.05}, {"member": "θ-CuAl₂(101)", "rev-vdW-DF2": 1.22, "r²SCAN+rVV10": 1.27, "optB88-vdW": 1.29, "RPBE": 0.83}]}]}